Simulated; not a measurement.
{"formula": "CaLa3In4", "space_group": "P4/mmm", "property": "optical response and colour of a metal", "method": {"name": "r²SCAN", "program": "dft", "known_error": "In our tests on 21 metals, its reflectance near 633 nm missed the measured one by 4 percentage points in the median, but by 19 to 28 in copper, TiN and AuAl₂, and in an earlier test by 38 in VN."}, "notes": ["The spectrum is that of independent particles, without local fields or spin–orbit coupling. The free electrons' damping isn't calculated, but taken as 0.1 eV. The transitions between bands are smeared by 0.1 eV, and their lifetimes, which would smooth peaks and dips, are left out.", "A reflectance is a flat surface's at normal incidence, and the colour is that of its mirror reflection in daylight. They and ε are means over polarisations. The film is free-standing and has that mean ε, and the sunlight is AM1.5G. The sphere is far smaller than the wavelength, and a value for a range is a mean over photon energy.", "These are the figures of the magnetic order that is given, and can change much with that order. The plasma energy and colour can be far off if the moments are false. r²SCAN misplaces the f levels of La, so the transitions from or to them are unreliable.", "The lowest plasmon is taken as the first energy at which ε₁ rises through zero with an ε₂ under 2, or under 5 if that zero is sharp. The strongest peak of energy loss can lie far higher. Over 8 eV ε₁ often grazes zero, so the plasmon can be many eV wide, and another zero could have counted. Its energy hasn't been tested against measurement."], "caution": "The crystal's structure or ground state is in some doubt; see the notes after the results.", "values": {"unscreened_plasma_energy_of_free_electrons_eV": 3.28, "least_unscreened_plasma_energy_over_polarisations_eV": 2.95, "polarisation_of_plasmon_and_onset": "across c", "lowest_plasmon_eV": 11.52, "interband_onset_eV": null, "reflectance_percent": {"450 nm": 57, "550 nm": 61, "633 nm": 62, "650 nm": 61}, "permittivity_at_633_nm": {"ε1": -6.2, "ε2": 24}, "interband_ε2": {"0.5 eV": 41, "0.75 eV": 38, "1 eV": 36, "1.25 eV": 29, "1.5 eV": 28, "2 eV": 23, "3 eV": 10, "5 eV": 5.0}, "plasmonic_quality_−ε1/ε2_at_633_nm": 0.26, "colour_CIELAB": {"L*": 82, "a*": -1, "b*": 3, "C*": 4}, "sunlight_absorbed_by_an_opaque_piece_percent": 40, "daylight_through_a_10_nm_film_percent": 22, "width_of_hyperbolic_range_eV": 0.0, "absorption_of_a_small_sphere_in_water_um2_per_um3": {"400 to 700 nm": 18, "700 to 1350 nm": 4.7}, "mean_interband_ε2_from_800_to_2500_nm": 34}, "structure": {"cell": {"a": 3.831, "c": 16.469}, "sites": [["Ca", "1a", 0, 0, 0], ["La", "1b", 0, 0, 0.5], ["La", "2g", 0, 0, 0.2426], ["In", "2h", 0.5, 0.5, 0.1128], ["In", "2h", 0.5, 0.5, 0.3705]], "relaxed_in": "r²SCAN", "starting_structure": "a calculated one from the Alexandria database"}, "ground_state": {"method": "r²SCAN", "program": "dft", "energy_above_hull_meV_per_atom": 21, "magnetic_order": "ferromagnetic", "kind_of_order_is_decided_in_this_method": false}, "notes_on_the_results": {"notes": ["The free electrons' plasma energy is 3.28 eV (3.4 across c and 3.0 along c). The plasmon is given for light polarised across c, where the crystal conducts best. That polarisation's ε₁ first rises through zero at 0.64 eV, but with an ε₂ of 43 that is too damped to count as a plasmon. The lowest zero that is sharp, or has little loss, is the plasmon at 11.52 eV.", "For light polarised across c, the ε₂ of the transitions between bands is already over 1 at 0.3 eV, the lowest energy that is looked at, so no onset is given. A clear window, in which it stays under 1 just above the plasmon, is looked for only where the plasmon lies under 5 eV.", "At 633 nm, depending on the polarisation, it reflects 64% across c and 56% along c, a contrast of 8 points.", "The absorption of a small sphere of it in water has no strong, clear peak between 0.5 and 5 eV, but rises to 91 μm² per μm³ by 5 eV. The sphere's plasmon needs ε₁ near −3.5 and a small ε₂.", "From 5.12 eV to 5.53 eV, ε₁ is negative for one polarisation and positive for another, and that is the widest of several such stretches. But to count as hyperbolic it has to be larger in size than ε₂ in both, and no such range is 0.05 eV wide. Within that stretch it comes nearest at 5.36 eV, where ε is −2.1 + 6.0i across c and 0.29 + 5.7i along c.", "The remaining notes are on the crystal's structure and ground state.", "The magnetic order is undecided, since the lowest states are too close to rank with confidence. DFT often gives a metal weak moments that the real one lacks, so this one's may not be real."]}, "run_times": {"this_property": ["r²SCAN single point with independent-particle optics (8 atoms, 507 k-points, 157 bands, k·p interpolation between the k-points, spin-polarised): 75 s on 16 vCPUs (AMD EPYC)."]}}